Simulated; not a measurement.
{"formula": "C18H6F6N2O4", "space_group": "P2_1/c", "property": "relaxed structure and formation energy", "method": {"name": "r²SCAN+rVV10", "program": "dft", "known_error": "On molecular and organic crystals with hydrogen in our tests, none with a Hubbard U, it put 14 formation energies 0.1 eV per atom below their measured enthalpies, and made volumes 5% too small, on average. Its competing phases and elements may have used any of our builds. Put on one zero, their energies agreed within 0.13 meV per atom in nine of ten, but about one magnetic run in fifty ended in another state."}, "notes": ["The hull is built from a list of measured and predicted phases of these elements, in the same method. Most of those were relaxed by a learned potential and then loosely by DFT, which in a few left the potential's cell as it was.", "The cohesive energy is relative to free atoms, and not to free molecules.", "An organic compound can lie far above the hull and still keep, since its bonds change only over high barriers.", "The groups are judged by their atoms' distances, and leave out bonds to metals.", "A label such as C1 counts that element's sites, in the structure's order.", "The formation energy is relative to graphite, H₂ molecules, O₂ molecules, N₂ molecules and F₂ molecules.", "Our list of phases has no other structure of this formula, so none was compared.", "In a crystal of molecules, the gap in r²SCAN+rVV10 was typically 35 to 45% narrower than by G₀W₀ in our tests."], "structure": {"cell": {"a": 10.365, "b": 4.792, "c": 17.428, "beta": 121.24}, "sites": [["C", "4e", 0.0127, 0.2657, 0.424], ["C", "4e", 0.0526, 0.0513, 0.4866], ["C", "4e", 0.069, 0.5803, 0.3338], ["C", "4e", 0.1128, 0.1434, 0.8987], ["C", "4e", 0.1974, 0.5666, 0.0228], ["C", "4e", 0.256, 0.2344, 0.4349], ["C", "4e", 0.2976, 0.0211, 0.498], ["C", "4e", 0.3082, -0.0113, 0.8496], ["C", "4e", 0.3981, 0.5942, 0.3067], ["H", "4e", 0.0963, 0.6328, 0.6074], ["H", "4e", 0.2331, 0.7328, 0.0715], ["H", "4e", 0.4079, 0.5756, 0.0268], ["O", "4e", 0.0476, 0.2072, 0.2032], ["O", "4e", 0.1799, 0.6586, 0.3147], ["N", "4e", 0.3535, 0.1842, 0.9071], ["F", "4e", 0.3348, 0.0179, 0.7242], ["F", "4e", 0.4004, 0.629, 0.7978], ["F", "4e", 0.4601, 0.4977, 0.6452]], "relaxed_in": "r²SCAN+rVV10", "before_relaxation": {"source": "a measured one from the Crystallography Open Database", "space_group": "P2_1/c", "cell": {"a": 10.509, "b": 5.014, "c": 17.814, "beta": 120.62}, "sites": [["C", "4e", 0.013, 0.2486, 0.4245], ["C", "4e", 0.052, 0.0467, 0.4861], ["C", "4e", 0.0673, 0.5453, 0.3337], ["C", "4e", 0.1108, 0.1684, 0.8983], ["C", "4e", 0.1928, 0.5683, 0.0197], ["C", "4e", 0.2499, 0.2141, 0.4323], ["C", "4e", 0.2898, 0.0119, 0.4939], ["C", "4e", 0.3026, 0.0248, 0.8486], ["C", "4e", 0.3941, 0.5625, 0.309], ["H", "4e", 0.0712, 0.655, 0.5972], ["H", "4e", 0.2254, 0.726, 0.0604], ["H", "4e", 0.3777, 0.567, 0.0157], ["O", "4e", 0.0457, 0.1649, 0.2014], ["O", "4e", 0.1747, 0.6148, 0.3134], ["N", "4e", 0.347, 0.2078, 0.9044], ["F", "4e", 0.3377, 0.0313, 0.7301], ["F", "4e", 0.399, 0.6778, 0.8041], ["F", "4e", 0.4698, 0.5231, 0.6458]]}}, "values": {"formation_energy_eV_per_atom": -0.545, "energy_above_hull_meV_per_atom": 259, "cohesive_energy_eV_per_atom": 5.52, "band_gap_eV": 2.76, "gap_is_direct": false, "least_direct_gap_eV": 2.83, "density_g_per_cm3": 1.92, "volume_Å3_per_atom": 10.28, "magnetic_order": "none", "covalent_groups_of_non_metals_per_formula_unit": {"C18H6F6N2O4": 1}, "dimensions_of_bonding": 0, "is_polar": false, "nearest_neighbours_Å": {"C–H": 1.08, "C–O": 1.2, "C–N": 1.27, "C–F": 1.33, "C–C": 1.38}, "neighbours": {"C1, C5 and C7": "1 H at 1.08 to 1.09 Å and 2 C at 1.38 to 1.41 Å (C–C–C 120 to 122°)", "C2 and C4": "3 C at 1.39 to 1.48 Å", "C3": "2 O at 1.20 and 1.40 Å and 1 C at 1.45 Å", "C6": "1 N at 1.38 Å and 2 C at 1.40 Å", "C8": "1 N at 1.27 Å, 1 O at 1.34 Å (N–C–O 128°) and 1 C at 1.52 Å", "C9": "3 F (1 at 1.33 and 2 at 1.34 Å) and 1 C at 1.52 Å", "H1, H2 and H3": "1 C at 1.08 to 1.09 Å", "O1": "1 C at 1.20 Å", "O2": "2 C at 1.34 and 1.40 Å (120° apart)", "N": "2 C at 1.27 and 1.38 Å (116° apart)", "F1, F2 and F3": "1 C at 1.33 to 1.34 Å"}, "lowest_mixture_of_other_formulas": [{"formula": "C", "share_of_atoms": 0.427}, {"formula": "NH4(HF)3F", "space_group": "R3c", "share_of_atoms": 0.286, "formation_energy_eV_per_atom": -1.365, "structure_is_from": "the Materials Project"}, {"formula": "CO2", "space_group": "Pa-3", "share_of_atoms": 0.167, "formation_energy_eV_per_atom": -1.384, "structure_is_from": "the Materials Project"}, {"formula": "CF4", "space_group": "C2/c", "share_of_atoms": 0.089, "formation_energy_eV_per_atom": -2.036, "structure_is_from": "the Materials Project"}, {"formula": "N2", "space_group": "P4_2/mnm", "share_of_atoms": 0.032, "formation_energy_eV_per_atom": -0.047, "structure_is_from": "the Materials Project"}], "energy_above_that_mixture_meV_per_atom": 259}, "measured": ["Measured at an unlisted temperature: a = 10.509 Å, b = 5.014 Å, c = 17.814 Å and β = 120.62° (Kovalevsky and Ponomarev, Acta Crystallographica C, 2000; COD 2010599). The relaxed volume is 8.4% smaller. In the measured cell, the relaxed fractional coordinates put every atom within 0.28 Å of its measured place. One C atom's 3 nearest F in the measured crystal lie at a mean of 1.31 Å, and in the relaxed one the same atoms lie at a mean of 1.34 Å. Either the calculation or the measurement may be at fault, since published coordinates are often much less sure than the cell."], "notes_on_the_results": {"notes": ["DFT reaches this structure both by itself and after a learned potential has taken the relaxation's first steps. No distortion of lower symmetry was looked for, except any that an order of spins or orbitals brings, so the crystal may be unstable against one.", "Its volume ends 8% smaller than in the measured structure from which it began. The calculation leaves out thermal and zero-point expansion.", "The strongest bonds, judged by their lengths, form separate C₁₈H₆O₄N₂F₆ groups, and the shortest contact between those is H–F at 2.39 Å. Between atoms other than H it is O–O at 2.75 Å.", "No moments survive from a start with parallel spins.", "The band gap is indirect, from Γ to the zone-boundary point k = (0.5, 0.5, 0). The least direct gap lies at Γ. Here k is in the reciprocal axes of the conventional cell."]}, "run_times": {"relaxation_and_ground_state": ["The learned potential PET-MAD, first guess at the structure, which DFT may not use (72 atoms): 31 s on 4 vCPUs (AMD EPYC).", "r²SCAN+rVV10 single point, 2 runs (72 atoms, 16 k-points, spin-polarised): 16 to 24 s each on 16 vCPUs (AMD EPYC).", "r²SCAN+rVV10 relaxation, 4 runs (72 atoms): from 14 s (48 k-points, 2 steps) to 33 s (16 k-points, 15 steps) on 16 vCPUs (AMD EPYC), summing to 81 s.", "r²SCAN+rVV10 single point with band energies, 3 runs (72 atoms, 16 k-points): from 13 s (bands at 15 k-points) to 18 s (bands at 42 k-points) on 16 vCPUs (AMD EPYC), summing to 46 s.", "Together these used 47 vCPU-minutes."]}}